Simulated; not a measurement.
{"formula": "KCuTiTeSe2", "space_group": "Cmcm", "property": "electric field gradients and quadrupole couplings", "method": {"name": "r²SCAN+rVV10", "program": "dft", "known_error": "In our tests on 74 crystals, none a known magnet or with a U, 83 quadrupole couplings lay typically 10% from the measured ones, but small ones can be far off, and in four salts with nearly degenerate d orbitals Fe's Mössbauer splittings were mostly 1.6 to 3 times too large."}, "notes": ["The gradients are for atoms at rest. Vzz is the tensor's principal value of largest size. A coupling is the size of eQVzz/h, for the isotope's tabulated quadrupole moment Q (Stone, IAEA, INDC(NDS)-0833, 2021).", "Spin–orbit coupling is left out, which can move the gradients at and beside Te. In our tests it moved some heavy elements' by next to nothing, and Bi's in Bi₂Se₃ by over half.", "The gradients are those of the magnetic state, whose order, uneven filling of the orbitals or slight distortion can give a site a gradient or an asymmetry that the structure's symmetry forbids. Where it makes a site's atoms differ, the largest is given. An NQR line leaves out the hyperfine field of that order, which would split it."], "caution": "Some of these results are doubtful; see the notes after them.", "values": {"sites": {"K": {"Vzz_1e21_V_per_m2": -1.03, "asymmetry": 0.32, "isotope": "39K", "quadrupole_coupling_size_MHz": 1.5, "highest_NQR_line_MHz": 0.763}, "Cu": {"Vzz_1e21_V_per_m2": -1.56, "asymmetry": 0.9, "Vzz_axis": "along c", "isotope": "63Cu", "quadrupole_coupling_size_MHz": 8.27, "highest_NQR_line_MHz": 4.66}, "Ti": {"Vzz_1e21_V_per_m2": 2.44, "asymmetry": 0.56, "isotope": "49Ti", "quadrupole_coupling_size_MHz": 14.6, "highest_NQR_line_MHz": 3.02}, "Te": {"Vzz_1e21_V_per_m2": -8.75, "asymmetry": 0.73}, "Se": {"Vzz_1e21_V_per_m2": -6.22, "asymmetry": 0.84}}}, "structure": {"cell": {"a": 3.767, "b": 15.276, "c": 10.274}, "sites": [["K", "4c", 0, 0.2285, 0.25], ["Cu", "4c", 0, 0.5314, 0.25], ["Ti", "4a", 0, 0, 0], ["Te", "4c", 0, 0.9192, 0.25], ["Se", "8f", 0, 0.3881, 0.5537]], "relaxed_in": "r²SCAN+rVV10", "starting_structure": "a calculated one from the Open Quantum Materials Database"}, "ground_state": {"method": "r²SCAN+rVV10", "program": "dft", "energy_above_hull_meV_per_atom": 39, "magnetic_order": "antiferromagnetic", "kind_of_order_is_decided_in_this_method": false}, "notes_on_the_results": {"notes": ["By Löwdin's projections, Cu's d orbitals hold 9.74 electrons, and dxy + dx²−y² − (dxz + dyz)/2 − dz² is +0.01, with z along the axis of Vzz. These counts move charge from anions to cations, so they compare only between sites with like neighbours, and to about 0.03 electron. A positive imbalance makes Vzz more positive, but uneven p orbitals, which aren't counted, often outweigh it.", "At K, Ti, Te and Se, a coarser mesh of k-points may change the gradient by up to a quarter, or by 0.04 × 10²¹ V/m² where it is small.", "Where the asymmetry is near 1, Vzz's sign and axis say little.", "The remaining notes are on the crystal's structure and ground state.", "The magnetic order is undecided, since the lowest states are too close to rank with confidence. DFT often gives a metal weak moments that the real one lacks, so this one's may not be real."]}, "run_times": {"this_property": ["r²SCAN+rVV10 single point with electric field gradients, 2 runs (12 atoms, spin-polarised): 2.3 min (320 k-points) and 4.4 min (800 k-points) on 16 vCPUs (Intel Xeon).", "r²SCAN+rVV10 single point (12 atoms, 320 k-points, spin-polarised): 2.0 min on 16 vCPUs (Intel Xeon).", "Together these used 2.3 vCPU-hours."]}}